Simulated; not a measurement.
{"formula": "Pb2MnO4", "space_group": "P-42_1c", "property": "relaxed structure and ground state", "method": {"name": "AM05", "program": "VASP 6.6.1", "in_general": "The crystal is relaxed with density functional theory in VASP, a plane-wave PAW code, using AM05, a GGA functional, with spin. DFT starts from a learned potential's guess (PET-MAD or PET-OMat) where that lies near the starting structure, and from the starting structure too where the guess goes far. A few collinear magnetic orders are tried wherever a moment survives, and the relaxation keeps the starting symmetry unless such an order lowers it. All this is at 0 K, for perfectly ordered crystals, without zero-point energy, spin–orbit coupling, a Hubbard U or long-range dispersion forces. VASP gives the energies, forces and stresses, and our own optimiser moves the atoms and the cell, with the stress corrected for the finite cutoff.", "caveats": ["Spin–orbit coupling, which is left out, may narrow or close this gap. In our tests on 186 insulators with lead, pooled over methods from PBE and r²SCAN to hybrids and G₀W₀, it took 0.3 eV off the gap in the median, and up to 1.4."]}, "values": {"volume_Å3_per_atom": 15.14, "density_g_per_cm3": 8.36, "band_gap_eV": 1.31, "least_direct_gap_eV": 1.34, "magnetic_order": "antiferromagnetic", "net_spin_moment_μB_per_formula_unit": 0.0, "largest_atomic_spin_moment_μB": 2.31}, "structure": {"cell": {"a": 12.852, "c": 5.132}, "sites": [["Pb", "8e", 0.0034, 0.3285, 0.2056], ["Pb", "8e", 0.0794, 0.1238, 0.7587], ["Mn", "8e", 0.1959, 0.7728, 0.76], ["O", "8e", 0.0612, 0.7738, 0.897], ["O", "8e", 0.0864, 0.1857, 0.3417], ["O", "8e", 0.1449, 0.7229, 0.4342], ["O", "8e", 0.1749, 0.2589, 0.9288]], "relaxed_in": "AM05", "starting_structure": "a measured one from the Crystallography Open Database", "before_relaxation": {"space_group": "P-42_1c", "cell": {"a": 12.773, "c": 5.142}, "sites": [["Pb", "8e", 0.007, 0.3308, 0.2039], ["Pb", "8e", 0.0776, 0.1221, 0.7563], ["Mn", "8e", 0.1959, 0.7719, 0.7633], ["O", "8e", 0.055, 0.772, 0.928], ["O", "8e", 0.082, 0.186, 0.38], ["O", "8e", 0.138, 0.713, 0.445], ["O", "8e", 0.165, 0.251, 0.945]]}}, "measured": ["Measured at an unlisted temperature: a = 12.773 Å and c = 5.142 Å (Teichert and Müller-Buschbaum, Zeitschrift für anorganische und allgemeine Chemie, 1991; COD 2002499). The relaxed volume is 1.0% larger. In the measured cell, the relaxed fractional coordinates put every atom within 0.21 Å of its measured place. One Pb atom's 3 nearest O in the measured crystal lie at a mean of 2.22 Å, and in the relaxed one the same atoms lie at a mean of 2.31 Å. One Mn atom's 6 nearest O in the measured crystal lie at a mean of 1.97 Å, and in the relaxed one the same atoms lie at a mean of 1.90 Å. Either the calculation or the measurement may be at fault, since published coordinates are often much less sure than the cell."], "notes_on_the_results": {"notes": ["Relaxed Pb₂MnO₄: space group P-42_1c, 56 atoms in the primitive cell, 15.14 Å³ per atom, 8.36 g/cm³", "Neighbours: Pb1 has 4 O (3 at 2.22 to 2.33 and 1 at 2.77 Å) [PbO₄, all to one side, with angles of 61 to 145°; 2 more O at 3.24 to 3.26 Å]. Pb2 has 5 O (3 at 2.29 to 2.35 and 2 at 2.71 to 2.74 Å) [2 more O at 3.07 to 3.10 Å]. Mn has 6 O at 1.87 to 1.93 Å [MnO₆ octahedron, angles 80 to 101°]. O1 has 1 Mn at 1.87 Å and 3 Pb (1 at 2.22, 1 at 2.35 and 1 at 2.71 Å). O2 has 1 Mn at 1.89 Å and 2 Pb at 2.23 and 2.29 Å. O3 and O4 have 2 Mn at 1.90 to 1.93 Å (99 to 100° apart) and 2 Pb (1 at 2.30 to 2.33 and 1 at 2.74 to 2.77 Å). The shortest Mn–Mn distance is 2.92 Å, Pb–Mn 3.25 Å and Pb–Pb 3.60 Å.", "DFT ends in this structure both from the starting structure and from a learned potential's guess.", "Elemental O couldn't be calculated in AM05, so there is no formation energy.", "Magnetism: antiferromagnetic, with no net moment. Spins are opposed in all of the Mn–Mn pairs at 2.92 Å. The spins form alternating (001) layers, 2.6 Å apart. The moments within atomic spheres, whose radii are about 0.4 of each atom's shortest bond and so grow with it, are Mn ±2.31 μB. A doubled cell would be over our limit of 80 atoms, so spins that are one cell apart were parallel in every start.", "This is the lowest state found from five collinear starts. On the structure relaxed from parallel spins, rougher runs with fewer k-points give the states these energies in meV per Mn, by the share of Mn–Mn pairs that are opposed: this order (all at 2.92 Å and all at 5.98 Å), −14.0; all at 2.92 Å and none at 5.98 Å, −10.3; none at 2.92 Å and all at 5.98 Å, −7.6; parallel, 0. With each relaxed and with the full k-points, this state lies 16.8 meV per Mn below parallel spins. The list leaves out the state without moments, which lies at +1214.", "Band gap (AM05): 1.31 eV, indirect, from X to a point near k = (0, 0, 0.37). The least direct gap is 1.34 eV, at a point near k = (0, 0, 0.37). Spin–orbit coupling, which is left out, may narrow or close this gap. In our tests on 186 insulators with lead, pooled over methods from PBE and r²SCAN to hybrids and G₀W₀, it took 0.3 eV off the gap in the median, and up to 1.4. Here k is in the reciprocal axes of the conventional cell."]}, "run_times": {"this_calculation": ["The learned potential PET-OMat, first guess at the structure, which DFT may not use (56 atoms): 12 s on 4 vCPUs (AMD EPYC).", "VASP, AM05 single point, 11 runs (56 atoms): from 5.8 min (12 k-points, light settings) to 35 min (32 k-points, spin-polarised) on 32 vCPUs, summing to 3.0 h.", "The learned potential PET-OMat, finite-difference Hessian to precondition DFT's relaxation, 3 runs (56 atoms): 17 to 26 s each on 4 vCPUs (AMD EPYC), summing to 68 s.", "VASP, AM05 relaxation, 3 runs (56 atoms, spin-polarised): from 47 min (6 k-points, 4 steps) to 77 min (12 k-points, 4 steps) on 32 vCPUs (AMD EPYC), summing to 3.2 h.", "VASP, AM05 single point with band energies (56 atoms, 24 k-points, bands at 115 k-points, spin-polarised): 4.3 h on 32 vCPUs (AMD EPYC).", "Together these used 337 vCPU-hours."]}}